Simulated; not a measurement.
{"formula": "Cs2RbBi2Cl9", "space_group": "P321", "property": "Bader charges", "method": {"name": "r²SCAN+rVV10, with Bader's analysis of the density", "program": "our DFT code", "known_error": "In our tests on over 100 crystals, our DFT code's and VASP's mean charges of an element differed by 0.01 e in the median, and by about 0.3 e at most, in perchlorates, where our DFT code's match a calculation with all the electrons."}, "notes": ["Sites are numbered by element in the order of the structure's list, and are given only where an element's atoms differ by 0.05 e or more.", "A Bader charge is not an oxidation state: in a salt it's usually smaller, and in an alloy it also counts how the atoms share the space.", "Our own script averages the atoms' charges, and gives any maximum of the density on a bond between two like atoms of a non-metal or metalloid to those atoms.", "The values leave out spin–orbit coupling.", "The remaining notes are on the crystal's structure and ground state.", "Without spin–orbit coupling, the gap in r²SCAN+rVV10 of a compound of Pb, Bi or Po can be far wider than the real one, as it is in PbTe and Bi₂Te₃.", "With spin–orbit coupling a gap in r²SCAN+rVV10 is usually too narrow, so it needn't be nearer the real one than the gap without."], "values": {"mean_charges_e": {"Cs": 0.89, "Rb": 0.9, "Bi": 1.71, "Cl": -0.68}, "charges_of_unlike_sites_e": {"Cl1": -0.73, "Cl2": -0.65}, "mean_basin_volumes_Å3": {"Cs": 38.9, "Rb": 31.6, "Bi": 19.9, "Cl": 34.3}}, "structure": {"cell": {"a": 7.523, "c": 9.361}, "sites": [["Cs", "2d", "1/3", "2/3", 0.3409], ["Rb", "1a", 0, 0, 0], ["Bi", "2d", "1/3", "2/3", 0.8105], ["Cl", "3e", 0.453, 0, 0], ["Cl", "6g", 0.152, 0.8204, 0.6632]], "relaxed_in": "r²SCAN+rVV10", "starting_structure": "a calculated one, made by putting other elements into a structure from the Materials Project or the Crystallography Open Database and relaxing it with the learned potential PET-OMat"}, "ground_state": {"method": "r²SCAN+rVV10", "program": "our DFT code", "energy_above_hull_meV_per_atom": 15, "magnetic_order": "none"}, "run_times": {"this_property": ["Our DFT code, r²SCAN+rVV10 single point with Bader charges (14 atoms, 100 k-points): 70 s on 4 vCPUs (Intel Xeon)."]}}